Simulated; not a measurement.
{"formula": "Sr3O(CO4)", "space_group": "I4/mcm", "property": "Seebeck coefficient against doping and temperature", "of": {"carriers": "holes"}, "method": {"name": "Boltzmann equation at a constant relaxation time, on HSE06's bands with spin–orbit coupling, as our own script fitted them to its levels and r²SCAN's", "program": "The DFT code and BoltzTraP2 26.3.1", "known_error": "In our only tests with gaps over 1 eV in r²SCAN, on three oxides and TiCoSb, whose gaps reach 2.2 eV, it fell short of all 14 measured coefficients, typically by a third."}, "notes": ["BoltzTraP2 interpolated the bands from 116 k-points that symmetry leaves distinct, and misses further points near the edges by about 2 meV.", "Each mass is that of one parabolic band with as many holes and the same conductivity or Seebeck coefficient.", "The values without an axis are for grains of all orientations side by side.", "While one sign of carrier conducts, the coefficient depends on how the relaxation time changes with energy, and not on its length. The second set of values has scattering in proportion to the density of states, which in doped crystals missed measurements by more, nearly always falling short, and sometimes had the wrong sign.", "Doping only moves the Fermi level in the static crystal's bands, which is crude at 10²¹ per cm³. Phonon drag and polarons are left out, and whether the crystal can be so doped or so heated isn't calculated.", "The remaining notes are on the crystal's structure and ground state.", "The gap in r²SCAN is typically 20 to 30% too narrow, by our tests."], "structure": {"cell": {"a": 6.816, "c": 10.023}, "sites": [["Sr", "4a", 0, 0, 0.25], ["Sr", "8h", 0.1814, 0.6814, 0], ["C", "4b", 0, 0.5, 0.25], ["O", "4c", 0, 0, 0], ["O", "16l", 0.1182, 0.6182, 0.3328]], "relaxed_in": "r²SCAN", "starting_structure": "a guess, made by putting other elements into a known structure and scaling its cell"}, "values": {"net_doping_per_cm3": [1e+18, 1e+19, 1e+20, 1e+21], "seebeck_coefficient_microvolt_per_K": {"300 K": [562, 365, 189, 87], "600 K": [711, 513, 322, 167], "900 K": [798, 600, 404, 223]}, "seebeck_coefficient_with_scattering_by_density_of_states_microvolt_per_K": {"300 K": [485, 289, 106, 4], "600 K": [594, 396, 203, 45], "900 K": [676, 478, 282, 102]}, "seebeck_coefficient_by_axis_microvolt_per_K": {"a": {"300 K": [580, 385, 218, 109], "600 K": [752, 555, 363, 197], "900 K": [830, 632, 435, 248]}, "c": {"300 K": [554, 357, 176, 69], "600 K": [682, 485, 293, 138], "900 K": [768, 570, 374, 196]}}, "conductivity_over_relaxation_time_1e18_per_ohm_m_s": {"300 K": [0.025, 0.25, 2.5, 19], "600 K": [0.019, 0.19, 1.8, 14], "900 K": [0.012, 0.12, 1.2, 11]}, "conductivity_over_relaxation_time_by_axis_1e18_per_ohm_m_s": {"a": {"300 K": [0.012, 0.12, 1.2, 13], "600 K": [0.011, 0.11, 1.1, 11], "900 K": [0.009, 0.09, 0.89, 8.4]}, "c": {"300 K": [0.053, 0.53, 5.1, 31], "600 K": [0.033, 0.33, 3.2, 22], "900 K": [0.019, 0.19, 1.9, 15]}}, "fermi_level_below_the_valence_band_top_eV": {"300 K": [-0.1, -0.04, 0.03, 0.15], "600 K": [-0.28, -0.16, -0.04, 0.11], "900 K": [-0.51, -0.33, -0.15, 0.04]}, "conductivity_mass_in_electron_masses": {"300 K": [1.1, 1.1, 1.1, 1.5], "600 K": [1.5, 1.5, 1.6, 2.0], "900 K": [2.3, 2.3, 2.3, 2.6]}, "seebeck_mass_in_electron_masses": {"300 K": [1.7, 1.7, 1.9, 3.1], "600 K": [2.7, 2.7, 2.8, 3.6], "900 K": [3.5, 3.5, 3.6, 3.9]}, "highest_power_factor_over_relaxation_time_1e10_W_per_m_K2_s": {"300 K": 14, "600 K": 40, "900 K": 54}, "doping_at_that_power_factor_per_cm3": {"300 K": 1e+21, "600 K": 1e+21, "900 K": 1e+21}, "seebeck_coefficient_at_that_power_factor_microvolt_per_K": {"300 K": 87, "600 K": 167, "900 K": 223}, "with_a_coefficient_of_at_least_100_microvolt_per_K": {"highest_power_factor_over_relaxation_time_1e10_W_per_m_K2_s": {"300 K": 14}, "doping_at_that_power_factor_per_cm3": {"300 K": 7e+20}, "seebeck_coefficient_at_that_power_factor_microvolt_per_K": {"300 K": 101}}, "gap_of_these_bands_eV": 6.57}, "ground_state": {"method": "r²SCAN", "program": "dft", "energy_above_hull_meV_per_atom": 71, "magnetic_order": "none"}, "notes_on_the_results": {"notes": ["The bands are r²SCAN's, corrected by a fit to HSE06's own levels at 35 k-points. Near the edges the fit misses a point that is left out of it by about 4 meV, on average.", "The bands have a gap of 6.57 eV, against a gap of 5.47 eV in r²SCAN with spin–orbit coupling.", "Within 0.3 eV of their top, the valence bands have maxima at the zone-boundary point k = (0, 0, 1) (one valley), at the zone-boundary point k = (0.5, 0.5, 0) (2 valleys, 0.10 eV lower), at the zone-boundary point k = (0.5, 0.5, 0) (2 valleys, 0.20 eV lower), at a point near k = (0.72, 0.28, 0) (4 valleys, 0.24 eV lower) and further off at other points. Here k is in the reciprocal axes of the conventional cell. Valleys with a barrier of under 15 meV between them count as one.", "The highest power factor is sought among the dopings of 10¹⁷ to 10²¹ per cm³ that give the coefficient the carriers' own sign, and leave the Fermi level within 0.5 eV of the gap. At 300, 600 and 900 K it is still rising at one of those limits. At 300 K its coefficient is under 100 μV/K in size, so the carriers' own conduction of heat would leave a poor thermoelectric."]}, "run_times": {"this_property": ["r²SCAN+SOC single point with band energies, 5 runs (18 atoms, 75 k-points): from 6 s (bands at 5 k-points) to 42 s (bands at 56 k-points) on 16 vCPUs (Intel Xeon), summing to 1.8 min.", "Gaussian-process model of a hybrid's correction to the bands, 3 runs: 1 to 2 s each on 4 vCPUs (AMD EPYC), summing to 4 s.", "HSE06+SOC single point with band energies, 2 runs (18 atoms, 16 k-points, light settings): 2.0 min (bands at 12 k-points) and 2.1 min (bands at 18 k-points) on 16 vCPUs (Intel Xeon).", "BoltzTraP2, band interpolation and Boltzmann transport (18 atoms, 16 bands, 116 irreducible k-points): 8 s on 4 vCPUs (AMD EPYC).", "BoltzTraP2, band interpolation and search for valleys (18 atoms, 16 bands, 116 irreducible k-points): 4 s on 4 vCPUs (AMD EPYC).", "Together these used 96 vCPU-minutes."]}}